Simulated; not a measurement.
{"formula": "Fe2Pd8Pt", "space_group": "C2/m", "property": "electric field gradients and quadrupole couplings", "method": {"name": "r²SCAN", "program": "our DFT code", "known_error": "These runs use our DFT code's usual PAW data, as the ground state did."}, "notes": ["The gradients are for atoms at rest. Vzz is the tensor's principal value of largest size. A coupling is the size of eQVzz/h, for the isotope's tabulated quadrupole moment Q (Stone, IAEA, INDC(NDS)-0833, 2021). A site's number counts its element's sites in the structure's order.", "Spin–orbit coupling is left out, which can move the gradients at and beside Pt. In our tests it moved some heavy elements' by next to nothing, and Bi's in Bi₂Se₃ by over half.", "We haven't compared a gradient at Pt with measurement, so the known error doesn't cover it.", "The gradients are those of the magnetic state, whose order, uneven filling of the orbitals or slight distortion can give a site a gradient or an asymmetry that the structure's symmetry forbids. Where it makes a site's atoms differ, the largest is given. An NQR line leaves out the hyperfine field of that order, which would split it.", "The remaining notes are on the crystal's structure and ground state.", "r²SCAN puts the magnetic metals Cr, Fe and Co too low in energy beside many of their compounds, so one that has been made can seem unstable, most of all where that element is among its competing phases.", "r²SCAN can give a metal moments that are too large, or that the real one lacks, and can choose the wrong order."], "caution": "Some of these results are doubtful; see the notes after them.", "structure": {"cell": {"a": 13.836, "b": 3.919, "c": 6.204, "beta": 107.31}, "sites": [["Fe", "4i", 0.277, 0, 0.3492], ["Pd", "4i", 0.1, 0, 0.4607], ["Pd", "4i", 0.1813, 0, 0.9156], ["Pd", "4i", 0.3534, 0, 0.793], ["Pd", "4i", 0.4538, 0, 0.2705], ["Pt", "2a", 0, 0, 0]], "relaxed_in": "r²SCAN", "starting_structure": "a calculated one from the Alexandria database"}, "values": {"sites": {"Fe": {"Vzz_1e21_V_per_m2": -1.6, "asymmetry": 0.61}, "Pd1": {"Vzz_1e21_V_per_m2": 2.84, "asymmetry": 0.42, "isotope": "105Pd", "quadrupole_coupling_size_MHz": 45.3, "highest_NQR_line_MHz": 13.2}, "Pd2": {"Vzz_1e21_V_per_m2": -1.19, "asymmetry": 0.65, "isotope": "105Pd", "quadrupole_coupling_size_MHz": 18.9, "highest_NQR_line_MHz": 5.3}, "Pd3": {"Vzz_1e21_V_per_m2": 3.65, "asymmetry": 0.55, "isotope": "105Pd", "quadrupole_coupling_size_MHz": 58.2, "highest_NQR_line_MHz": 16.6}, "Pd4": {"Vzz_1e21_V_per_m2": 1.61, "asymmetry": 0.09, "isotope": "105Pd", "quadrupole_coupling_size_MHz": 25.8, "highest_NQR_line_MHz": 7.71}, "Pt": {"Vzz_1e21_V_per_m2": -1.67, "asymmetry": 0.36, "Vzz_axis": "at 31° to its shortest bond (to Pd)"}}}, "ground_state": {"method": "r²SCAN", "program": "our DFT code", "energy_above_hull_meV_per_atom": 24, "magnetic_order": "ferromagnetic"}, "notes_on_the_results": {"notes": ["At Pt, a coarser mesh of k-points changes the gradient by 10%.", "By Löwdin's projections in our DFT code, Pt's d orbitals hold 9.06 electrons, and dxy + dx²−y² − (dxz + dyz)/2 − dz² is 0.00, with z along the axis of Vzz. These counts move charge from anions to cations, so they compare only between sites with like neighbours, and to about 0.03 electron. A positive imbalance makes Vzz more positive, but uneven p orbitals, which aren't counted, often outweigh it.", "The gradient at Pd1, Pd2, Pd3, Pd4 and Pt is what is left of large parts that cancel. In our repeats of gradients over 0.3 × 10²¹ V/m² that passed our other checks, our DFT code's and VASP's sizes differed by over a quarter at 3 of 36 sites of Pd.", "At Fe, Pd1, Pd2, Pd3 and Pd4, a coarser mesh of k-points may change the gradient by up to a quarter, or by 0.04 × 10²¹ V/m² where it is small."]}, "run_times": {"this_property": ["Our DFT code, r²SCAN single point with electric field gradients (11 atoms, 1,250 k-points, spin-polarised): 2.9 min on 16 vCPUs (Intel Xeon).", "Our DFT code, r²SCAN single point with electric field gradients on a coarser k-mesh as a check (11 atoms, 600 k-points, spin-polarised): 80 s on 16 vCPUs (Intel Xeon).", "Our DFT code, r²SCAN single point (11 atoms, 640 k-points, spin-polarised): 73 s on 16 vCPUs (AMD EPYC).", "Together these used 86 vCPU-minutes."]}}